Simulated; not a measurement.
{"formula": "Sr2MnAlSe5", "space_group": "Cmc2_1", "property": "electric field gradients and quadrupole couplings", "method": {"name": "r²SCAN+rVV10", "program": "dft", "known_error": "In our tests on 74 crystals, none a known magnet or with a U, 83 quadrupole couplings lay typically 10% from the measured ones, but small ones can be far off, and in four salts with nearly degenerate d orbitals Fe's Mössbauer splittings were mostly 1.6 to 3 times too large."}, "notes": ["The gradients are for atoms at rest. Vzz is the tensor's principal value of largest size. A coupling is the size of eQVzz/h, for the isotope's tabulated quadrupole moment Q (Stone, IAEA, INDC(NDS)-0833, 2021). A site's number counts its element's sites in the structure's order.", "The gradients are those of the magnetic state, whose order, uneven filling of the orbitals or slight distortion can give a site a gradient or an asymmetry that the structure's symmetry forbids. Where it makes a site's atoms differ, the largest is given. An NQR line leaves out the hyperfine field of that order, which would split it.", "The remaining notes are on the crystal's structure and ground state.", "Without a U, r²SCAN+rVV10 can turn an insulating sulfide or selenide with moments into a metal, as r²SCAN did GaV₄S₈ in our tests, though most such metals had no gap in HSE06 either.", "r²SCAN+rVV10 can give a metal moments that are too large, or that the real one lacks, and can choose the wrong order."], "caution": "Some of these results are doubtful; see the notes after them.", "structure": {"cell": {"a": 3.993, "b": 17.791, "c": 12.639}, "sites": [["Sr", "4a", 0, 0.1164, 0], ["Sr", "4a", 0, 0.131, 0.3652], ["Mn", "4a", 0, 0.2106, 0.6536], ["Al", "4a", 0, 0.4349, 0.2463], ["Se", "4a", 0, 0.0543, 0.6377], ["Se", "4a", 0, 0.2872, 0.0204], ["Se", "4a", 0, 0.306, 0.3006], ["Se", "4a", 0, 0.3518, 0.6779], ["Se", "4a", 0, 0.5009, 0.405]], "relaxed_in": "r²SCAN+rVV10", "starting_structure": "a calculated one from the Alexandria database"}, "values": {"sites": {"Sr1": {"Vzz_1e21_V_per_m2": -4.93, "asymmetry": 0.69, "isotope": "87Sr", "quadrupole_coupling_size_MHz": 36.4, "highest_NQR_line_MHz": 5.82}, "Sr2": {"Vzz_1e21_V_per_m2": -2.08, "asymmetry": 0.71, "isotope": "87Sr", "quadrupole_coupling_size_MHz": 15.3, "highest_NQR_line_MHz": 2.45}, "Mn": {"Vzz_1e21_V_per_m2": -1.08, "asymmetry": 0.57, "isotope": "55Mn", "quadrupole_coupling_size_MHz": 8.58, "highest_NQR_line_MHz": 2.44}, "Al": {"Vzz_1e21_V_per_m2": -1.37, "asymmetry": 0.49, "Vzz_axis": "towards a neighbouring Se", "isotope": "27Al", "quadrupole_coupling_size_MHz": 4.85, "highest_NQR_line_MHz": 1.39}, "Se1": {"Vzz_1e21_V_per_m2": 9.88, "asymmetry": 0.75}, "Se2": {"Vzz_1e21_V_per_m2": -17.5, "asymmetry": 0.8}, "Se3": {"Vzz_1e21_V_per_m2": 3.9, "asymmetry": 0.9}, "Se4": {"Vzz_1e21_V_per_m2": 19.9, "asymmetry": 0.35}, "Se5": {"Vzz_1e21_V_per_m2": 12.9, "asymmetry": 0.26}}}, "ground_state": {"method": "r²SCAN+rVV10", "program": "dft", "energy_above_hull_meV_per_atom": 59, "magnetic_order": "ferromagnetic"}, "notes_on_the_results": {"notes": ["By Löwdin's projections, Al's p orbital along the axis of Vzz holds 0.59 electrons, and the two across it 0.56 each on average. These counts move charge from anions to cations, so they compare only between sites with like neighbours, and to about 0.03 electron. In our tests an imbalance of under 0.2 electron followed the gradient poorly.", "At Sr1, Sr2, Mn, Se1, Se2, Se3, Se4 and Se5, a coarser mesh of k-points may change the gradient by up to a quarter, or by 0.04 × 10²¹ V/m² where it is small.", "Where the asymmetry is near 1, Vzz's sign and axis say little."]}, "run_times": {"this_property": ["r²SCAN+rVV10 single point with electric field gradients, 2 runs (18 atoms, spin-polarised): 2.3 min (240 k-points) and 3.7 min (432 k-points) on 16 vCPUs (AMD EPYC).", "r²SCAN+rVV10 single point (18 atoms, 300 k-points, spin-polarised): 3.9 min on 16 vCPUs (AMD EPYC).", "Together these used 2.6 vCPU-hours."]}}